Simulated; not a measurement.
{"formula": "Ra3CaF8", "space_group": "I4/mmm", "property": "spin–orbit splittings at the band edges", "method": {"name": "r²SCAN with spin–orbit coupling", "program": "dft", "known_error": "In our tests on 11 semiconductors with no atom heavier than tellurium, r²SCAN's split-off energies were typically 5% under the measured ones (in Carrier and Wei, arXiv:cond-mat/0403409), while its gaps are usually too narrow, and its spin splittings have had only one test against measurement (Sakano et al., arXiv:1205.3005)."}, "notes": ["The bands, and so the gap, were made self-consistent with spin–orbit coupling, with no atom moved.", "The crystal has an inversion, which with time reversal keeps every level twofold, so no band's spins are split.", "Coordinates of k are in the reciprocal axes of the conventional cell.", "The remaining notes are on the crystal's structure and ground state.", "Nearly all the compounds of Ra from which the hull is built are copies of like elements' compounds, so a missing competing phase is likelier than usual.", "The gap of a halide in r²SCAN is typically 25 to 35% too narrow, by our tests.", "With spin–orbit coupling a gap in r²SCAN is usually too narrow, so it needn't be nearer the real one than the gap without."], "values": {"r²SCAN_gap_without_the_coupling_eV": 6.4, "r²SCAN_gap_with_the_coupling_eV": 6.28, "valence_top_at": "near k = (0.4, 0, 0)", "conduction_bottom_at": "Γ", "valence_spin_splitting_meV": 0, "valence_spin_splitting_coefficient_α_eV_Å": 0, "conduction_spin_splitting_meV": 0, "conduction_spin_splitting_coefficient_α_eV_Å": 0}, "structure": {"cell": {"a": 6.169, "c": 12.247}, "sites": [["Ra", "2a", 0, 0, 0], ["Ra", "4d", 0, 0.5, 0.25], ["Ca", "2b", 0, 0, 0.5], ["F", "16m", 0.2302, 0.2302, 0.3838]], "relaxed_in": "r²SCAN", "starting_structure": "a guess, made by putting other elements into another crystal's structure, with its cell estimated from like compounds, by learned potentials and a fit to DFT's volumes"}, "ground_state": {"method": "r²SCAN", "program": "dft", "energy_above_hull_meV_per_atom": 54, "magnetic_order": "none"}, "notes_on_the_results": {"notes": ["Without the coupling, neither edge is a threefold level that lies clear of the other bands, so no split-off energy is given."]}, "run_times": {"this_property": ["r²SCAN+SOC single point with band energies (12 atoms, 36 k-points, with a search for the band edges over many further k-points): 2.1 min on 16 vCPUs (Intel Xeon)."]}}